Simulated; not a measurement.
{"formula": "Mn2AlCr3S8", "space_group": "R-3m", "property": "lattice thermal conductivity", "of": {"temperature_K": 300}, "method": {"name": "the phonons' Boltzmann equation with three-phonon, four-phonon and isotope scattering but none by spins, and wave-like tunnelling between branches, on forces from r²SCAN", "program": "The DFT code, phono3py 4.13 and FourPhonon 1.3, with our own scripts for the force constants", "known_error": "In our test of r²SCAN near 300 K on 44 crystals that are bonded in three dimensions, it lay typically 13% above single crystals' measured values and 50% above polycrystals', and one in ten was off by a factor of 2. None of those was a metal or a magnet, or held hydrogen."}, "notes": ["The conductivity is a mean over directions, for the perfect lattice as it is at 0 K, whether or not that survives to this temperature.", "The force constants were fitted to the forces in 46 randomly displaced supercells, with Born charges found by perturbation theory with PBEsol+U, on the crystal as relaxed in that, with a U of 2.8 eV on Cr and 3.9 eV on Mn.", "The forces are those of the antiferromagnetic state that was calculated, at 0 K. Heat that the spins carry is left out, and so is their scattering of phonons. That scattering would lower the lattice's part, above all where the spins are disordered. In our test at 300 K, MnF₂, MnO and MnTe, and NiO and Fe₂O₃ with a U, came out at 0.7 to 1.4 times their measured conductivities, but Cr₂O₃ at 3.4 times.", "The strongest bonds set the cubic forces' share, which says little of a loosely held atom.", "The carriers' medians are weighted by the heat that each mode carries, and that of the free path needn't be the product of the other two. These medians follow whichever modes still carry the heat, so more scattering can raise them.", "Branches are counted from the lowest at each wavevector.", "The phonons' mesh has 729 wavevectors, and a listed mode's share of the heat is that of all its equivalent wavevectors together. The modes nearest Γ also stand for the longer waves that the mesh misses, so their shares, and those of the lowest frequencies, depend on the mesh.", "Tunnelling between branches is in the conductivity, and is left out of the shares of the heat and of the medians.", "The crystal is taken as perfectly ordered, and any mixing of its elements on one kind of site, as in a solid solution, would usually lower the conductivity, and greatly if their masses differ widely.", "An element's sites are numbered in the order in which the structure lists them.", "The heat capacity and the diffusivity too are the vibrations' alone.", "Wavevectors q are in the reciprocal axes of the conventional cell.", "The remaining notes are on the crystal's structure and ground state.", "r²SCAN can choose the wrong magnetic order, or give one to a crystal that really has none."], "caution": "The crystal's structure or ground state is in some doubt; see the notes after the results.", "values": {"conductivity_W_per_m_K": 16, "conductivity_by_axis_W_per_m_K": {"a": 17, "b": 17, "c": 15}, "isotopically_pure_conductivity_W_per_m_K": 17, "conductivity_in_100_nm_grains_W_per_m_K": 7.4, "conductivity_by_axis_within_one_100_nm_grain_W_per_m_K": {"a": 7.6, "b": 7.6, "c": 6.9}, "frequency_below_which_heat_is_carried_in_100_nm_grains_cm-1": {"50%": 86, "90%": 207}, "percent_of_heat_by_the_lowest_three_branches_in_100_nm_grains": 66, "lattice_thermal_diffusivity_mm2_per_s": 8.3, "isochoric_heat_capacity_MJ_per_m3_K": 1.97, "heat_carriers": {"median_free_path_nm": 150, "median_speed_km_per_s": 3.2, "median_lifetime_ps": 35, "percent_of_heat_capacity_that_carries_half_the_heat": 0.76}, "frequency_below_which_heat_is_carried_cm-1": {"50%": 61, "90%": 161}, "percent_of_heat_by_frequency_cm-1": {"0 to 25": 10, "25 to 50": 28, "50 to 75": 24, "75 to 100": 17, "100 to 125": 6, "125 to 150": 3, "150 to 175": 4, "175 to 200": 2, "200 to 225": 2, "over 225": 3}, "percent_of_heat_by_branch": {"1": 21, "2": 35, "3": 27, "4": 1, "5": 2, "6": 1, "7 to 42": 13}, "modes_that_carry_the_most_heat": [{"branch": 3, "at": "q = (1/9, 0, 0)", "equivalent_wavevectors": 6, "frequency_cm-1": 38, "speed_km_per_s": 6.4, "lifetime_ps": 130, "percent_of_heat": 7.3}, {"branch": 2, "at": "q = (1/9, 0, 0)", "equivalent_wavevectors": 6, "frequency_cm-1": 20, "speed_km_per_s": 3.4, "lifetime_ps": 300, "percent_of_heat": 4.8}, {"branch": 2, "at": "q = (1/9, 0, 1/3)", "equivalent_wavevectors": 6, "frequency_cm-1": 32, "speed_km_per_s": 3.7, "lifetime_ps": 160, "percent_of_heat": 2.7}, {"branch": 1, "at": "q = (1/9, 0, 0)", "equivalent_wavevectors": 6, "frequency_cm-1": 18, "speed_km_per_s": 3.2, "lifetime_ps": 190, "percent_of_heat": 2.7}, {"branch": 2, "at": "q = (0, 1/9, 1/3)", "equivalent_wavevectors": 6, "frequency_cm-1": 31, "speed_km_per_s": 3.6, "lifetime_ps": 150, "percent_of_heat": 2.6}, {"branch": 3, "at": "q = (0, 0, 1/3)", "equivalent_wavevectors": 2, "frequency_cm-1": 42, "speed_km_per_s": 6.5, "lifetime_ps": 100, "percent_of_heat": 2.4}, {"branch": 1, "at": "q = (0, 1/9, 1/3)", "equivalent_wavevectors": 6, "frequency_cm-1": 31, "speed_km_per_s": 3.5, "lifetime_ps": 130, "percent_of_heat": 2.1}, {"branch": 3, "at": "q = (1/9, 0, 1/3)", "equivalent_wavevectors": 6, "frequency_cm-1": 55, "speed_km_per_s": 6.1, "lifetime_ps": 43, "percent_of_heat": 2.0}], "heat_capacity_weighted_anharmonic_linewidth_percent_of_frequency": 0.66, "cubic_forces_at_classical_thermal_displacements_percent_of_harmonic": 17, "four_phonon_percent_of_heat_carrying_phonons_scattering": 4, "tunnelling_percent_of_conductivity": 2}, "structure": {"cell": {"a": 7.162, "c": 17.458}, "sites": [["Mn", "6c", 0, 0, 0.3757], ["Al", "3a", 0, 0, 0], ["Cr", "9d", 0.5, 0, 0.5], ["S", "6c", 0, 0, 0.2383], ["S", "18h", 0.1518, 0.8482, 0.0864]], "relaxed_in": "r²SCAN", "starting_structure": "a calculated one, made by putting other elements into a structure from the Materials Project or the Crystallography Open Database and relaxing it with the learned potential PET-OMat"}, "ground_state": {"method": "r²SCAN", "program": "dft", "energy_above_hull_meV_per_atom": 0, "magnetic_order": "antiferromagnetic"}, "notes_on_the_results": {"notes": ["The conductivity would be 4% higher without four-phonon scattering, and 1% lower in the relaxation-time approximation.", "Our own correction for the longest sound waves, which phono3py's mesh samples poorly, gives 13% of the conductivity.", "The grains' walls are taken to scatter every phonon. The conductivity in grains includes 0.27 W/(m K) of tunnelling, which was calculated again with the walls' scattering added to the modes' widths. The values by axis within one grain include tunnelling.", "By the fitted force constants, the lowest optical mode at Γ is 133 cm⁻¹, moving the atoms mostly perpendicular to c, with 34% of its kinetic energy on Mn, 33% on S (20% on S1 and 13% on S2) and 25% on Cr; and the lowest mode of the waves that double the cell, at q = (0, 0, 3/2), is 67 cm⁻¹, moving the atoms mostly perpendicular to c, with 45% of its kinetic energy on S (29% on S2 and 16% on S1), 38% on Cr and 16% on Mn. A mode can be low because its atoms are heavy, so these shares needn't show which atom is held most loosely.", "A separate calculation of its harmonic spectrum, by frozen waves, found no imaginary mode at its own wavevectors.", "The remaining notes are on the crystal's structure and ground state.", "Without a U, the gap in r²SCAN of a compound with moments on an open d shell can be several times too narrow."]}, "run_times": {"this_property": ["Drawing of randomly displaced supercells: 1 s on 4 vCPUs (AMD EPYC).", "r²SCAN single point, 50 runs (spin-polarised): from 25 s (84 atoms, 6 k-points) to 2.3 min (140 atoms, 2×2×2 k-mesh) on 16 vCPUs, summing to 60 min.", "PBEsol+U single point (28 atoms, 25 k-points, spin-polarised): 17 s on 4 vCPUs (AMD EPYC).", "PBEsol+U single point (28 atoms, 108 k-points, spin-polarised): 10 s on 16 vCPUs (AMD EPYC).", "PBEsol+U relaxation (28 atoms, 25 k-points, spin-polarised, 5 steps): 11 s on 16 vCPUs (AMD EPYC).", "PBEsol+U single point with band energies, 3 runs (28 atoms, 108 k-points, spin-polarised): from 17 s (bands at 22 k-points) to 22 s (bands at 27 k-points) on 16 vCPUs (AMD EPYC), summing to 57 s.", "PBEsol+U DFPT permittivity and Born charges with their ground state (28 atoms, 32 k-points, further k-points of its own for the field's response, spin-polarised): 69 s on 16 vCPUs (AMD EPYC).", "phono3py and FourPhonon, phonon Boltzmann transport with three-phonon scattering and randomly sampled four-phonon processes, after a fit of force constants to given forces (14 atoms, 729 three-phonon q-points): 5.4 min on 16 vCPUs (AMD EPYC).", "Together these used 18 vCPU-hours."]}}